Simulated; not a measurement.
{"formula": "Mg2TiRh5B2", "space_group": "P4/mbm", "property": "relaxed structure and formation energy", "method": {"name": "r²SCAN", "program": "dft", "known_error": "On alloys and other crystals with few anions or none in our tests, it missed measured formation enthalpies by 0.05 eV per atom and volumes by 1.5% on average. Its competing phases and elements may have used one too. Put on one zero, their energies agreed within 0.13 meV per atom in nine of ten, but about one magnetic run in fifty ended in another state."}, "notes": ["A learned potential took the relaxation's first steps, and DFT finished it. No distortion of lower symmetry was looked for, except any that an order of spins or orbitals brings, so the crystal may be unstable against one.", "The hull is built from a list of measured and predicted phases of these elements, in the same method. Most of those were relaxed by a learned potential and then loosely by DFT, which in a few left the potential's cell as it was.", "In our tests the cohesive energies of 22 transition metals missed by 0.4 eV per atom on average, and a compound carries its elements' errors in proportion.", "The states at the Fermi level are averaged over about 0.1 eV.", "A label such as Rh1 counts that element's sites, in the structure's order.", "Our list of phases has no other structure of this formula, so none was compared."], "values": {"formation_energy_eV_per_atom": -0.688, "energy_above_hull_meV_per_atom": 2, "cohesive_energy_eV_per_atom": 5.46, "band_gap_eV": 0.0, "states_at_fermi_level_per_eV_per_atom": 0.23, "unenhanced_sommerfeld_coefficient_mJ_per_K2_per_mol_of_atoms": 0.54, "density_g_per_cm3": 8.12, "volume_Å3_per_atom": 12.94, "magnetic_order": "none", "dimensions_of_bonding": 3, "is_polar": false, "nearest_neighbours_Å": {"Rh–B": 2.16, "Ti–Rh": 2.59, "Mg–B": 2.66}, "neighbours": {"Mg": "3 B (1 at 2.66 and 2 at 2.86 Å), 10 Rh (2 at 2.76, 4 at 2.81 and 4 at 2.93 Å) and 2 Mg at 2.94 Å", "Ti": "8 Rh at 2.59 Å and 2 Ti at 2.94 Å", "Rh1": "4 B at 2.20 Å, 6 Rh (4 at 2.75 and 2 at 2.94 Å) and 4 Mg at 2.76 Å", "Rh2": "2 B at 2.16 Å (86° apart), 2 Ti at 2.59 Å, 6 Rh at 2.75 to 3.02 Å and 4 Mg (2 at 2.81 and 2 at 2.93 Å)", "B": "6 Rh (4 at 2.16 and 2 at 2.20 Å) and 3 Mg (1 at 2.66 and 2 at 2.86 Å)"}, "shortest_distances_of_other_pairs_Å": {"Mg–Ti": 3.46}, "lowest_mixture_of_other_formulas": [{"formula": "Mg3Rh5B2", "space_group": "P4/mbm", "share_of_atoms": 0.6, "formation_energy_eV_per_atom": -0.598, "structure_is_from": "the Materials Project"}, {"formula": "Ti2Rh6B", "space_group": "Fm-3m", "share_of_atoms": 0.24, "formation_energy_eV_per_atom": -0.731, "structure_is_from": "the Materials Project"}, {"formula": "TiB2", "space_group": "P6/mmm", "share_of_atoms": 0.08, "formation_energy_eV_per_atom": -1.115, "structure_is_from": "the Materials Project"}, {"formula": "MgTiRh2", "space_group": "P4/mmm", "share_of_atoms": 0.08, "formation_energy_eV_per_atom": -0.838, "structure_is_from": "OQMD"}], "energy_above_that_mixture_meV_per_atom": 2}, "structure": {"cell": {"a": 9.388, "c": 2.936}, "sites": [["Mg", "4g", 0.1764, 0.6764, 0], ["Ti", "2a", 0, 0, 0], ["Rh", "2c", 0, 0.5, 0.5], ["Rh", "8j", 0.071, 0.2163, 0.5], ["B", "4g", 0.3764, 0.8764, 0]], "relaxed_in": "r²SCAN", "before_relaxation": {"source": "a calculated one from the Materials Cloud three-dimensional crystals database, as copied in the data set Massive Atomic Diversity", "space_group": "P4/mbm", "cell": {"a": 9.343, "c": 2.92}, "sites": [["Mg", "4g", 0.1762, 0.6762, 0], ["Ti", "2a", 0, 0, 0], ["Rh", "2c", 0, 0.5, 0.5], ["Rh", "8j", 0.0708, 0.2158, 0.5], ["B", "4g", 0.3763, 0.8763, 0]]}}, "notes_on_the_results": {"notes": ["The formation energy is relative to hcp Mg, ω-Ti (lower in r²SCAN than its usual form), fcc Rh and α-rhombohedral B.", "No lower state came from starting with parallel or opposed spins.", "Its electrons could fill whole bands, but these overlap the next by at least 1.72 eV."]}, "run_times": {"relaxation_and_ground_state": ["r²SCAN single point, 7 runs (20 atoms): from 10 s (126 k-points, light settings) to 28 s (126 k-points, spin-polarised, light settings) on 4 vCPUs (AMD EPYC), summing to 2.2 min.", "r²SCAN single point, 5 runs: from 8 s (20 atoms, 126 k-points, spin-polarised, light settings) to 31 s (40 atoms, 64 k-points, spin-polarised, light settings) on 16 vCPUs (AMD EPYC), summing to 99 s.", "r²SCAN relaxation, 2 runs (20 atoms, 4 steps): 13 s (144 k-points) and 16 s (352 k-points) on 16 vCPUs (AMD EPYC).", "r²SCAN single point with band energies (20 atoms, 162 k-points, bands at 114 k-points): 15 s on 16 vCPUs (AMD EPYC).", "Together these used 47 vCPU-minutes."]}}